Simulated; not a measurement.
{"formula": "BaCo2(PO4)2", "space_group": "R-3", "property": "lattice thermal conductivity", "of": {"temperature_K": 300}, "method": {"name": "the phonons' Boltzmann equation with three-phonon, four-phonon and isotope scattering but none by spins, and wave-like tunnelling between branches, on forces from r²SCAN+U", "program": "The DFT code, phono3py 4.13 and FourPhonon 1.3, with our own scripts for the force constants", "known_error": "In our test of r²SCAN near 300 K on 44 crystals that are bonded in three dimensions, it lay typically 13% above single crystals' measured values and 50% above polycrystals', and one in ten was off by a factor of 2. None of those was a metal or a magnet, or held hydrogen."}, "notes": ["The conductivity is a mean over directions, for the perfect lattice as it is at 0 K, whether or not that survives to this temperature.", "The force constants were fitted to the forces in 108 randomly displaced supercells, with Born charges found by perturbation theory with PBEsol+U, on the crystal as relaxed in that, with a U of 3.32 eV on Co.", "The forces are those of the ferromagnetic state that was calculated, at 0 K. Heat that the spins carry is left out, and so is their scattering of phonons. That scattering would lower the lattice's part, above all where the spins are disordered. In our test at 300 K, MnF₂, MnO and MnTe, and NiO and Fe₂O₃ with a U, came out at 0.7 to 1.4 times their measured conductivities, but Cr₂O₃ at 3.4 times.", "The strongest bonds set the cubic forces' share, which says little of a loosely held atom.", "The carriers' medians are weighted by the heat that each mode carries, and that of the free path needn't be the product of the other two. These medians follow whichever modes still carry the heat, so more scattering can raise them.", "The carriers' speed along a direction is only its part that way, and the figures that name no direction are of the mean.", "Branches are counted from the lowest at each wavevector.", "The phonons' mesh has 729 wavevectors, and a listed mode's share of the heat is that of all its equivalent wavevectors together. The modes nearest Γ also stand for the longer waves that the mesh misses, so their shares, and those of the lowest frequencies, depend on the mesh.", "Tunnelling between branches is in the conductivity, and is left out of the shares of the heat and of the medians.", "An element's sites are numbered in the order in which the structure lists them.", "The heat capacity and the diffusivity too are the vibrations' alone.", "Wavevectors q are in the reciprocal axes of the conventional cell.", "The remaining notes are on the crystal's structure and ground state.", "In our tests on oxides, the gap in r²SCAN with a U missed measured ones by 0.5 eV on average, and was about as often too wide as too narrow.", "r²SCAN+U can choose the wrong magnetic order, or give one to a crystal that really has none."], "caution": "Some of these results are doubtful; see the notes after them.", "structure": {"cell": {"a": 4.86, "c": 23.267}, "sites": [["Ba", "3a", 0, 0, 0], ["Co", "6c", 0, 0, 0.1703], ["P", "6c", 0, 0, 0.4256], ["O", "6c", 0, 0, 0.3605], ["O", "18f", 0.0116, 0.309, 0.5526]], "relaxed_in": "r²SCAN+U (U = 2.3 eV on Co)", "starting_structure": "a calculated one from the Materials Project"}, "values": {"conductivity_W_per_m_K": 3.9, "conductivity_by_axis_W_per_m_K": {"a": 4.8, "b": 4.8, "c": 2.0}, "isotopically_pure_conductivity_W_per_m_K": 3.9, "conductivity_in_100_nm_grains_W_per_m_K": 3.0, "conductivity_by_axis_within_one_100_nm_grain_W_per_m_K": {"a": 3.8, "b": 3.8, "c": 1.4}, "frequency_below_which_heat_is_carried_in_100_nm_grains_cm-1": {"50%": 86, "90%": 244}, "percent_of_heat_by_the_lowest_three_branches_in_100_nm_grains": 51, "lattice_thermal_diffusivity_mm2_per_s": 1.7, "isochoric_heat_capacity_MJ_per_m3_K": 2.34, "heat_carriers": {"median_free_path_nm": 16, "median_speed_km_per_s": 2.7, "median_lifetime_ps": 6.9, "percent_of_heat_capacity_that_carries_half_the_heat": 1.4}, "heat_carriers_along_the_best_direction": {"median_speed_km_per_s": 2.2, "median_lifetime_ps": 6.1, "percent_of_heat_capacity_that_carries_half_the_heat": 0.88}, "heat_carriers_along_the_worst_direction": {"median_speed_km_per_s": 1.8, "median_lifetime_ps": 11, "percent_of_heat_capacity_that_carries_half_the_heat": 0.33}, "frequency_below_which_heat_is_carried_cm-1": {"50%": 61, "90%": 218}, "percent_of_heat_by_frequency_cm-1": {"0 to 50": 28, "50 to 100": 36, "100 to 150": 14, "150 to 200": 9, "200 to 250": 4, "250 to 300": 3, "over 300": 5}, "percent_of_heat_by_branch": {"1": 18, "2": 18, "3": 24, "4": 3, "5": 6, "6": 9, "7 to 39": 21}, "modes_that_carry_the_most_heat": [{"branch": 3, "at": "q = (1/9, 0, 0)", "equivalent_wavevectors": 6, "frequency_cm-1": 55, "speed_km_per_s": 5.6, "lifetime_ps": 18, "percent_of_heat": 7.0}, {"branch": 2, "at": "q = (1/9, 0, 0)", "equivalent_wavevectors": 6, "frequency_cm-1": 33, "speed_km_per_s": 3.5, "lifetime_ps": 25, "percent_of_heat": 3.9}, {"branch": 3, "at": "q = (1/9, 0, 1/3)", "equivalent_wavevectors": 6, "frequency_cm-1": 57, "speed_km_per_s": 5.2, "lifetime_ps": 14, "percent_of_heat": 3.8}, {"branch": 3, "at": "q = (0, 1/9, 1/3)", "equivalent_wavevectors": 6, "frequency_cm-1": 60, "speed_km_per_s": 5.2, "lifetime_ps": 12, "percent_of_heat": 3.2}, {"branch": 2, "at": "q = (0, 1/9, 1/3)", "equivalent_wavevectors": 6, "frequency_cm-1": 33, "speed_km_per_s": 3.2, "lifetime_ps": 29, "percent_of_heat": 3.0}, {"branch": 3, "at": "q = (0, 0, 1/3)", "equivalent_wavevectors": 2, "frequency_cm-1": 20, "speed_km_per_s": 4.0, "lifetime_ps": 80, "percent_of_heat": 2.6}, {"branch": 1, "at": "q = (1/9, 0, 0)", "equivalent_wavevectors": 6, "frequency_cm-1": 27, "speed_km_per_s": 3.0, "lifetime_ps": 18, "percent_of_heat": 2.1}, {"branch": 1, "at": "q = (0, 1/9, 1/3)", "equivalent_wavevectors": 6, "frequency_cm-1": 27, "speed_km_per_s": 2.6, "lifetime_ps": 28, "percent_of_heat": 1.9}], "heat_capacity_weighted_anharmonic_linewidth_percent_of_frequency": 2.1, "cubic_forces_at_classical_thermal_displacements_percent_of_harmonic": 14, "four_phonon_percent_of_heat_carrying_phonons_scattering": 8, "tunnelling_percent_of_conductivity": 7}, "ground_state": {"method": "r²SCAN+U", "program": "dft", "energy_above_hull_meV_per_atom": 0, "magnetic_order": "ferromagnetic", "kind_of_order_is_decided_in_this_method": false}, "notes_on_the_results": {"notes": ["Those differ slightly, which adds to the error of any difference between the runs, and can by itself fail a check.", "The conductivity would be 9% higher without four-phonon scattering, and 1% lower in the relaxation-time approximation.", "Our own correction for the longest sound waves, which phono3py's mesh samples poorly, gives 12% of the conductivity.", "The grains' walls are taken to scatter every phonon. The conductivity in grains includes 0.27 W/(m K) of tunnelling, which was calculated again with the walls' scattering added to the modes' widths. The values by axis within one grain include tunnelling.", "Tunnelling isn't calculated again for the mean values without four-phonon scattering and with one isotope of each element, but is held at 0.27 W/(m K).", "By the fitted force constants, the lowest optical mode at Γ is 86 cm⁻¹, moving the atoms mostly perpendicular to c, with 66% of its kinetic energy on Ba, 17% on Co and 12% on O (12% on O2); and the lowest mode of the waves that double the cell, at q = (0, 0, 3/2), is 60 cm⁻¹, moving the atoms mostly perpendicular to c, with 90% of its kinetic energy on Ba. A mode can be low because its atoms are heavy, so these shares needn't show which atom is held most loosely.", "A separate calculation of its harmonic spectrum, by frozen waves, found no imaginary mode at its own wavevectors.", "The remaining notes are on the crystal's structure and ground state.", "The crystal's relaxation began in space group P-1 with 13 atoms in the primitive cell, and ended within 0.03 Å of the higher symmetry of space group R-3.", "The magnetic order is undecided, since the lowest states are too close to rank with confidence."]}, "run_times": {"this_property": ["Drawing of randomly displaced supercells: 2 s on 4 vCPUs (Intel Xeon).", "r²SCAN+U single point, 102 runs (spin-polarised): from 9 s (39 atoms, 2×2×2 k-mesh) to 4.3 min (65 atoms, 2×2×2 k-mesh) on 16 vCPUs, summing to 55 min.", "r²SCAN+U single point, 10 runs (39 atoms, 6 k-points, spin-polarised): 65 s to 3.5 min each on 4 vCPUs (Intel Xeon), summing to 15 min.", "PBEsol+U single point (13 atoms, 64 k-points, spin-polarised): 13 s on 4 vCPUs (Intel Xeon).", "PBEsol+U search for the lowest filling of the orbitals, 2 runs (13 atoms, 25 k-points, spin-polarised, light settings): 6 s to 2.9 min each on 4 vCPUs (Intel Xeon).", "PBEsol+U single point, 6 runs (13 atoms, spin-polarised): from 8 s (32 k-points, light settings) to 86 s (64 k-points) on 4 vCPUs (Intel Xeon), summing to 3.2 min.", "PBEsol+U relaxation (13 atoms, 64 k-points, spin-polarised, 6 steps): 18 s on 4 vCPUs (Intel Xeon).", "PBEsol+U single point with band energies, 2 runs (13 atoms, 256 k-points, spin-polarised): 12 s (bands at 70 k-points) and 13 s (bands at 45 k-points) on 16 vCPUs (Intel Xeon).", "PBEsol+U DFPT permittivity and Born charges with their ground state (13 atoms, 108 k-points, further k-points of its own for the field's response, spin-polarised): 52 s on 16 vCPUs (AMD EPYC).", "phono3py and FourPhonon, phonon Boltzmann transport with three-phonon scattering and randomly sampled four-phonon processes, after a fit of force constants to given forces (13 atoms, 729 three-phonon q-points): 5.8 min on 16 vCPUs (AMD EPYC).", "Together these used 18 vCPU-hours."]}}